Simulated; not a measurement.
{"material": "Hf0.5Zr0.5O2 with Ta on 6.25% of the cation sites and N on 3.12% of the anion sites, stress-free", "wanted": "its permittivity, stiffness and piezoelectric constants", "series": ["Hf0.5Zr0.5O2 with 2 X on cation sites and 2 N on anion sites, in a cell of 32 formula units, stress-free: the element X changes", "Hf0.5Zr0.5O2 with n Ta on cation sites and n N on anion sites, in a cell of 32 formula units, stress-free: the number n changes", "Fluorite oxides with 2 Ta on cation sites and 2 N on anion sites, in a cell of 32 formula units, stress-free: the host changes"], "method": "Plane-wave PAW DFT in our DFT code, at 0 K, in a neutral periodic cell of 32 formula units, Hf15Zr15Ta2O62N2, with a smooth cutoff centred at 570 eV (510 in HSE06). Structures were searched with the learned potential PET-MAD, and relaxed on the forces of r²SCAN+rVV10. The cations are in one fixed quasi-random arrangement. Vacancies and guest anions are on the lowest sites that a search of each stress-free phase found. The search for the tetragonal phase leans against forms in which Hf and Zr lose their eighth bond, so such a form can lie lower. The cell's edges are relaxed and its angles held, but for the monoclinic one. Values in r²SCAN, PBEsol, LDA and HSE06 are each relaxed again in that functional, on its own lattice. Gaps are between the last filled and the first empty level on four k-points that include Γ, after a search for lower electronic states. Optical permittivities and Born charges are by perturbation theory, on k-points that our DFT code refines. The ions' harmonic response, the stiffness and the Berry phases are by finite differences on the k-point (¼, ¼, ¼), and in HSE06 on those four points.", "definitions": "Permittivities are relative and at fixed strain, stiffnesses are at fixed field, and piezoelectric constants are the proper ones. All are those of one domain, with no part from moving walls, hopping defects or a change of phase. Axes 1, 2 and 3 are x, y and z, which lie along or near each cell's a, b and c. In the polar phase a is the long axis, and c points along the polarisation as counted from the fluorite structure. The tetragonal phase has a cell like the fluorite's, and its fourfold axis is that of its largest shift, which is usually a. d33f is along c, with the plane across it clamped. A mean is a third of the trace. The effective polar frequency is that at which one vibration with all the Born charges' strength would give the ions' part of the permittivity. The shifts are means along axis 3, for a field or a strain along it, and linearity is tested only there. Coordinations are Hoppe's effective ones.", "known_errors": ["Mean errors of r²SCAN+rVV10 against measurements at room temperature, with marks that were set beforehand: monoclinic and polar fluorites' static permittivity, 17% on 4 values (mark 25%); bulk yttria-stabilised zirconia's static permittivity, 21% on 4 values (mark 20%) and 44% on 1 change with doping, which misses; doped tetragonal and cubic films' static permittivity, 41% on 6 values (mark 25%), which misses; yttria-stabilised zirconia's optical permittivity, 9% on 1 value (mark 10%).", "For HfO2 and its alloys alone, the sizes were off by these amounts: static permittivity −31 to +145% (8 values).", "For ZrO2 and its alloys alone, the sizes were off by these amounts: static permittivity −11 to +27% (6 values); optical permittivity +9% (1 value).", "Laboratories differ by up to about half on these permittivities. Stiffnesses, piezoelectric constants, strained films and uncompensated vacancies weren't checked against measurements.", "Against denser k-meshes, in one or two doped cells, the semilocal permittivities, stiffnesses and e33 moved by 0.2% at most, and the shears' e by under 2%, but the one k-point splits tetragonal HfO2's two equal principal values by up to 6%.", "In 16 polar cells VASP, along our DFT code's patterns of shifts, differed on average by 2.9% in the ions' part of ε33, 3.7% in e33 and 0.6% in C33.", "In 3 doped hafnias, the standard deviation between two or three quasi-random arrangements was 0 to 2% in the monoclinic phase's mean static permittivity, 1 to 5% in the polar one's, 18 to 39% in the tetragonal one's and 7 to 43% in e33.", "In 5 doped zirconias, the standard deviation between two or three quasi-random arrangements was 0 to 1% in the monoclinic phase's mean static permittivity, 1 to 10% in the polar one's, 2 to 7% in the tetragonal one's and 3 to 32% in e33."], "doubts": ["Some of these results are doubtful; see the notes after them."], "phases": {"polar orthorhombic (Pca2₁)": {"mean_static_permittivity": {"r²SCAN+rVV10": 23.6, "r²SCAN": 24.4, "PBEsol": 24.9, "LDA": 23.4, "HSE06": 23.4}, "static_permittivity_11_22_33": {"r²SCAN+rVV10": [20.6, 25.4, 24.7], "r²SCAN": [21.0, 26.5, 25.7], "PBEsol": [21.8, 27.4, 25.5], "LDA": [20.7, 25.7, 23.7], "HSE06": [20.1, 25.3, 24.8]}, "mean_optical_permittivity": {"r²SCAN+rVV10": 5.06, "r²SCAN": 5.03, "PBEsol": 5.51, "LDA": 5.52, "HSE06": 4.7}, "e33_C_per_m2": {"r²SCAN+rVV10": -1.42, "r²SCAN": -1.31, "PBEsol": -1.33, "LDA": -1.48, "HSE06": -1.3}, "e31_C_per_m2": {"r²SCAN+rVV10": -1.77, "r²SCAN": -2.1, "PBEsol": -1.67, "LDA": -1.32, "HSE06": -2.14}, "e32_C_per_m2": {"r²SCAN+rVV10": -1.67, "r²SCAN": -1.71, "PBEsol": -1.59, "LDA": -1.51, "HSE06": -1.64}, "e15_C_per_m2": {"r²SCAN+rVV10": -0.31, "r²SCAN": -0.38, "PBEsol": -0.31, "LDA": -0.23, "HSE06": -0.39}, "e24_C_per_m2": {"r²SCAN+rVV10": 0.7, "r²SCAN": 0.7, "PBEsol": 0.75, "LDA": 0.76, "HSE06": 0.61}, "d33_pm_per_V": {"r²SCAN+rVV10": -1.9, "r²SCAN": -1.3, "PBEsol": -1.8, "LDA": -2.4, "HSE06": -1.3}, "d31_pm_per_V": {"r²SCAN+rVV10": -3.1, "r²SCAN": -4.5, "PBEsol": -2.9, "LDA": -1.5, "HSE06": -4.8}, "d32_pm_per_V": {"r²SCAN+rVV10": -2.3, "r²SCAN": -2.2, "PBEsol": -2.3, "LDA": -2.2, "HSE06": -1.9}, "d15_pm_per_V": {"r²SCAN+rVV10": -3.3, "r²SCAN": -4.4, "PBEsol": -3.5, "LDA": -2.3, "HSE06": -4.5}, "d24_pm_per_V": {"r²SCAN+rVV10": 7.6, "r²SCAN": 7.8, "PBEsol": 8.7, "LDA": 8.3, "HSE06": 6.5}, "d33f_pm_per_V": {"r²SCAN+rVV10": -3.54, "r²SCAN": -3.25, "PBEsol": -3.45, "LDA": -3.71, "HSE06": -3.14}, "C11_C22_C33_GPa": {"r²SCAN+rVV10": [392, 410, 402], "r²SCAN": [365, 407, 403], "PBEsol": [380, 393, 386], "LDA": [419, 413, 400], "HSE06": [363, 419, 414]}, "C23_C13_C12_GPa": {"r²SCAN+rVV10": [134, 114, 150], "r²SCAN": [133, 105, 138], "PBEsol": [132, 116, 148], "LDA": [141, 133, 169], "HSE06": [135, 102, 137]}, "C44_C55_C66_GPa": {"r²SCAN+rVV10": [92, 94, 133], "r²SCAN": [91, 87, 128], "PBEsol": [86, 88, 127], "LDA": [91, 97, 137], "HSE06": [94, 86, 128]}, "Hill_bulk_and_shear_moduli_GPa": {"r²SCAN+rVV10": [222, 116], "r²SCAN": [213, 112], "PBEsol": [217, 109], "LDA": [235, 116], "HSE06": [215, 114]}, "gap_eV": {"r²SCAN+rVV10": 3.94, "r²SCAN": 3.96, "PBEsol": 3.49, "LDA": 3.47, "HSE06": 5.0}, "lattice_constants_A": {"r²SCAN+rVV10": [5.246, 5.031, 5.06], "r²SCAN": [5.263, 5.041, 5.075], "PBEsol": [5.237, 5.025, 5.053], "LDA": [5.192, 4.988, 5.011], "HSE06": [5.252, 5.036, 5.068]}, "what_explains_them_in_r²SCAN+rVV10": {"volume_per_cation_site_A3": 33.38, "density_g_per_cm3": 8.437, "by_element": {"Ta": {"coordination": 6.5, "bond_A": 2.06, "bader_charge_e": 2.95, "mean_born_charge_e": 6.07, "shift_against_O_pm_per_MV_per_cm": 0.82, "shift_against_O_pm_per_percent_of_strain": -0.99}, "Hf": {"coordination": 6.8, "bond_A": 2.133, "bader_charge_e": 2.73, "mean_born_charge_e": 5.27, "shift_against_O_pm_per_MV_per_cm": 0.76, "shift_against_O_pm_per_percent_of_strain": -1.06}, "Zr": {"coordination": 6.7, "bond_A": 2.147, "bader_charge_e": 2.68, "mean_born_charge_e": 5.34, "shift_against_O_pm_per_MV_per_cm": 0.83, "shift_against_O_pm_per_percent_of_strain": -1.11}, "O": {"coordination": 3.4, "bond_A": 2.134, "bader_charge_e": -1.35, "mean_born_charge_e": -2.66}, "N": {"coordination": 3.6, "bond_A": 2.1, "bader_charge_e": -1.64, "mean_born_charge_e": -3.23, "shift_against_O_pm_per_MV_per_cm": 0.44, "shift_against_O_pm_per_percent_of_strain": -0.92}}, "largest_shear_stress_that_the_held_shape_leaves_GPa": 0.2, "anions'_mean_polar_shift_A": 0.285, "vacancies'_and_guest_anions'_sites": [{"what": "N", "bonded_sites": ["Hf", "Ta", "Zr", "Zr"], "nearest_dopant_A": 2.1}, {"what": "N", "bonded_sites": ["Hf", "Ta", "Zr", "Zr"], "nearest_dopant_A": 2.1}], "effective_polar_frequency_per_cm": 311, "ions'_part_of_the_permittivity_33": {"linear": 19.7, "between fields of ±1 MV/cm": 19.7}, "with_the_ions_clamped": {"e33_C_per_m2": 0.64, "C33_GPa": 447}, "ions'_part_of_e33_C_per_m2": {"linear": -2.06, "between strains of ±0.5%": -2.07}}}, "tetragonal (P4₂/nmc)": {"mean_static_permittivity": {"r²SCAN+rVV10": 56.5, "r²SCAN": 39.0, "PBEsol": 61.2, "LDA": 54.2, "HSE06": 35.4}, "static_permittivity's_principal_values": {"r²SCAN+rVV10": [18.6, 68.2, 82.7], "r²SCAN": [19.4, 44.8, 52.7], "PBEsol": [20.0, 71.9, 91.8], "LDA": [20.0, 61.6, 81.1], "HSE06": [19.5, 38.5, 48.2]}, "mean_optical_permittivity": {"r²SCAN+rVV10": 5.05, "r²SCAN": 5.0, "PBEsol": 5.51, "LDA": 5.57, "HSE06": 4.67}, "gap_eV": {"r²SCAN+rVV10": 4.27, "r²SCAN": 4.28, "PBEsol": 3.79, "LDA": 3.69, "HSE06": 5.33}, "lattice_constants_A": {"r²SCAN+rVV10": [5.207, 5.064, 5.067], "r²SCAN": [5.239, 5.073, 5.1], "PBEsol": [5.189, 5.057, 5.061], "LDA": [5.113, 5.015, 5.017], "HSE06": [5.222, 5.066, 5.096]}, "share_of_Hf_and_Zr_with_eight_bonds_of_those_that_vacancies_allow": {"r²SCAN+rVV10": 0.87, "r²SCAN": 0.47, "PBEsol": 0.87, "LDA": 1.0, "HSE06": 0.43}, "no_value": {"r²SCAN+rVV10": "It's unstable against some strain, so nothing that rests on its stiffness is given."}, "what_explains_them_in_r²SCAN+rVV10": {"volume_per_cation_site_A3": 33.4, "density_g_per_cm3": 8.432, "by_element": {"Ta": {"coordination": 4.6, "bond_A": 1.953, "bader_charge_e": 2.9, "mean_born_charge_e": 5.91, "shift_against_O_pm_per_MV_per_cm": 3.05}, "Hf": {"coordination": 6.4, "bond_A": 2.129, "bader_charge_e": 2.73, "mean_born_charge_e": 5.34, "shift_against_O_pm_per_MV_per_cm": 3.48}, "Zr": {"coordination": 6.7, "bond_A": 2.156, "bader_charge_e": 2.69, "mean_born_charge_e": 5.4, "shift_against_O_pm_per_MV_per_cm": 3.12}, "O": {"coordination": 3.2, "bond_A": 2.131, "bader_charge_e": -1.35, "mean_born_charge_e": -2.69}, "N": {"coordination": 2.9, "bond_A": 2.056, "bader_charge_e": -1.64, "mean_born_charge_e": -3.16, "shift_against_O_pm_per_MV_per_cm": 0.85}}, "largest_shear_stress_that_the_held_shape_leaves_GPa": 0.9, "anions'_mean_tetragonal_shift_along_a_b_c_A": [0.29, 0.01, 0.03], "vacancies'_and_guest_anions'_sites": [{"what": "N", "bonded_sites": ["Hf", "Hf", "Ta", "Zr"], "nearest_dopant_A": 2.1}, {"what": "N", "bonded_sites": ["Hf", "Ta", "Zr", "Zr"], "nearest_dopant_A": 2.1}], "effective_polar_frequency_per_cm": 187, "ions'_part_of_the_permittivity_33": {"linear": 76.9, "between fields of ±1 MV/cm": 78.0}}}, "monoclinic (P2₁/c)": {"mean_static_permittivity": {"r²SCAN+rVV10": 19.0, "r²SCAN": 19.3, "PBEsol": 19.9, "LDA": 18.9, "HSE06": 18.6}, "static_permittivity's_principal_values": {"r²SCAN+rVV10": [15.5, 20.0, 21.3], "r²SCAN": [16.0, 20.3, 21.7], "PBEsol": [16.3, 20.8, 22.5], "LDA": [15.5, 19.9, 21.4], "HSE06": [15.6, 19.3, 20.7]}, "mean_optical_permittivity": {"r²SCAN+rVV10": 4.89, "r²SCAN": 4.85, "PBEsol": 5.3, "LDA": 5.31, "HSE06": 4.53}, "Hill_bulk_and_shear_moduli_GPa": {"r²SCAN+rVV10": [196, 99]}, "gap_eV": {"r²SCAN+rVV10": 3.86, "r²SCAN": 3.9, "PBEsol": 3.4, "LDA": 3.36, "HSE06": 4.93}, "lattice_constants_A": {"r²SCAN+rVV10": [5.285, 5.106, 5.189], "r²SCAN": [5.316, 5.128, 5.186], "PBEsol": [5.286, 5.107, 5.179], "LDA": [5.235, 5.063, 5.146], "HSE06": [5.311, 5.13, 5.173]}, "what_explains_them_in_r²SCAN+rVV10": {"angles_deg": [90.0, 90.0, 99.3], "volume_per_cation_site_A3": 34.55, "density_g_per_cm3": 8.152, "by_element": {"Ta": {"coordination": 6.5, "bond_A": 2.059, "bader_charge_e": 2.95, "mean_born_charge_e": 5.98, "shift_against_O_pm_per_MV_per_cm": 0.56}, "Hf": {"coordination": 6.7, "bond_A": 2.128, "bader_charge_e": 2.72, "mean_born_charge_e": 5.23, "shift_against_O_pm_per_MV_per_cm": 0.52}, "Zr": {"coordination": 6.7, "bond_A": 2.141, "bader_charge_e": 2.67, "mean_born_charge_e": 5.26, "shift_against_O_pm_per_MV_per_cm": 0.55}, "O": {"coordination": 3.4, "bond_A": 2.13, "bader_charge_e": -1.35, "mean_born_charge_e": -2.63}, "N": {"coordination": 3.7, "bond_A": 2.122, "bader_charge_e": -1.67, "mean_born_charge_e": -3.18, "shift_against_O_pm_per_MV_per_cm": 0.05}}, "vacancies'_and_guest_anions'_sites": [{"what": "N", "bonded_sites": ["Hf", "Ta", "Zr", "Zr"], "nearest_dopant_A": 2.1}, {"what": "N", "bonded_sites": ["Hf", "Ta", "Zr", "Zr"], "nearest_dopant_A": 2.2}], "effective_polar_frequency_per_cm": 351, "ions'_part_of_the_permittivity_33": {"linear": 15.0, "between fields of ±1 MV/cm": 15.0}}}}, "changes": {"from": "Hf0.5Zr0.5O2, stress-free", "the polar phase's mean static permittivity": {"r²SCAN+rVV10": 0.7, "r²SCAN": 0.8, "PBEsol": 0.7, "LDA": 0.7, "HSE06": 0.7, "methods_agree_on_the_sign": "yes"}, "the polar phase's e33, in C/m²": {"r²SCAN+rVV10": 0.1, "r²SCAN": 0.06, "PBEsol": 0.11, "LDA": 0.13, "HSE06": 0.05, "methods_agree_on_the_sign": "yes"}, "the polar phase's d33 with its plane clamped, in pm/V": {"r²SCAN+rVV10": 0.34, "r²SCAN": 0.23, "PBEsol": 0.37, "LDA": 0.45, "HSE06": 0.18, "methods_agree_on_the_sign": "yes"}, "the tetragonal phase's mean static permittivity": {"r²SCAN+rVV10": -3.7, "r²SCAN": -38.3, "PBEsol": -2.2, "LDA": 8.0, "HSE06": -27.5, "methods_agree_on_the_sign": "no"}, "the monoclinic phase's mean static permittivity": {"r²SCAN+rVV10": 0.5, "r²SCAN": 0.5, "PBEsol": 0.5, "LDA": 0.4, "HSE06": 0.5, "methods_agree_on_the_sign": "yes"}}, "r²SCAN+rVV10_structure_of_the_polar_phase": {"cell_A": [[10.492, 0.0, 0.0], [0.0, 10.062, 0.0], [0.0, 0.0, 10.119]], "fractional_positions": {"Ta": "0.9887 0.9865 0.9965; 0.7695 0.4866 0.7537", "Hf": "0.9840 0.9914 0.4995; 0.0170 0.7580 0.2514; 0.9847 0.4930 0.5009; 0.0143 0.2612 0.7515; 0.7344 0.7578 0.5006; 0.7344 0.2597 0.5010; 0.5147 0.7568 0.7484; 0.5159 0.7589 0.2504; 0.4833 0.4918 0.9998; 0.4829 0.4929 0.4988; 0.5154 0.2591 0.7505; 0.2669 0.9907 0.2509; 0.2305 0.7622 0.9997; 0.2339 0.7594 0.5000; 0.2355 0.2566 0.9968", "Zr": "0.0166 0.7632 0.7508; 0.9828 0.4888 0.9980; 0.0155 0.2581 0.2518; 0.7646 0.9929 0.7503; 0.7664 0.9931 0.2486; 0.7346 0.7562 0.0002; 0.7653 0.4914 0.2519; 0.7374 0.2601 0.9985; 0.4847 0.9905 0.9994; 0.4843 0.9914 0.5013; 0.5151 0.2588 0.2497; 0.2629 0.9901 0.7532; 0.2658 0.4922 0.7503; 0.2646 0.4921 0.2469; 0.2336 0.2581 0.5006", "O": "0.8644 0.8596 0.8764; 0.8826 0.8567 0.6232; 0.8664 0.8540 0.3728; 0.8916 0.8591 0.1202; 0.9278 0.5936 0.8175; 0.8159 0.5889 0.5768; 0.9331 0.5912 0.3241; 0.8184 0.5927 0.0752; 0.8823 0.3582 0.6238; 0.8669 0.3548 0.3762; 0.8844 0.3543 0.1261; 0.9347 0.0907 0.8259; 0.8171 0.0916 0.5701; 0.9349 0.0884 0.3198; 0.8179 0.0862 0.0648; 0.6154 0.8882 0.8733; 0.6338 0.8928 0.6248; 0.6167 0.8937 0.3749; 0.6353 0.8913 0.1249; 0.6854 0.6498 0.8183; 0.5663 0.6605 0.5679; 0.6831 0.6600 0.3217; 0.5660 0.6594 0.0702; 0.6160 0.3977 0.8720; 0.6392 0.3973 0.6295; 0.6162 0.3940 0.3780; 0.6331 0.3958 0.1243; 0.6799 0.1587 0.8187; 0.5664 0.1631 0.5693; 0.6858 0.1612 0.3202; 0.5661 0.1586 0.0700; 0.3675 0.8517 0.8748; 0.3829 0.8534 0.6255; 0.3670 0.8543 0.3749; 0.3822 0.8547 0.1259; 0.4349 0.5887 0.8183; 0.3167 0.5900 0.5676; 0.4345 0.5894 0.3184; 0.3160 0.5887 0.0653; 0.3680 0.3538 0.8748; 0.3861 0.3563 0.6240; 0.3655 0.3567 0.3739; 0.3838 0.3546 0.1226; 0.4334 0.0896 0.8191; 0.3156 0.0887 0.5664; 0.4344 0.0885 0.3181; 0.3149 0.0887 0.0692; 0.1332 0.8956 0.6223; 0.1171 0.8950 0.3753; 0.1310 0.8977 0.1282; 0.1825 0.6597 0.8204; 0.0678 0.6608 0.5674; 0.1848 0.6622 0.3187; 0.0680 0.6584 0.0739; 0.1179 0.3951 0.8746; 0.1317 0.3956 0.6246; 0.1151 0.3961 0.3742; 0.1342 0.3859 0.1230; 0.1855 0.1662 0.8142; 0.0635 0.1610 0.5682; 0.1841 0.1602 0.3168; 0.0639 0.1499 0.0616", "N": "0.8618 0.3621 0.8693; 0.1122 0.9000 0.8799"}}, "notes_on_the_results": {"doubts": ["In r²SCAN and HSE06 the tetragonal cell has distorted with the cell's own period, and only 43 to 47% of the Hf and Zr that could have eight bonds keep them. That can halve its permittivity. The other methods are in a less distorted form.", "In r²SCAN+rVV10 the tetragonal cell would deform if it were wholly free, so its permittivity is only that of a held cell. The other methods weren't tested for that.", "The methods disagree widely on the tetragonal phase's mean static permittivity: from 35.4 to 61.2."]}, "run_times": ["one phase's search with PET-MAD, and its r²SCAN+rVV10 relaxations in our DFT code, 6 runs (96 atoms): 723 to 6,421 s each on 8 vCPUs (AMD EPYC, Intel Xeon).", "r²SCAN+rVV10 relaxations and responses to fields and strains, for 3 phases, in our DFT code (96 atoms): 3,833 s on 16 vCPUs (Intel Xeon).", "the phases relaxed again in r²SCAN, in our DFT code, with steps from PET-MAD (96 atoms): 176 s on 8 vCPUs (AMD EPYC).", "r²SCAN relaxations and responses to fields and strains, for 3 phases, in our DFT code (96 atoms): 3,428 s on 16 vCPUs (Intel Xeon).", "the phases relaxed again in PBEsol, in our DFT code, with steps from PET-MAD (96 atoms): 143 s on 8 vCPUs (AMD EPYC).", "PBEsol relaxations and responses to fields and strains, for 3 phases, in our DFT code (96 atoms): 2,414 s on 16 vCPUs (AMD EPYC).", "the phases relaxed again in LDA, in our DFT code, with steps from PET-MAD (96 atoms): 149 s on 8 vCPUs (AMD EPYC).", "LDA relaxations and responses to fields and strains, for 3 phases, in our DFT code (96 atoms): 2,159 s on 16 vCPUs (Intel Xeon).", "HSE06 relaxations and responses to fields and strains, for 3 phases, in our DFT code (96 atoms): 25,517 s on 16 vCPUs (Intel Xeon)."]}